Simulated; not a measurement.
{"formula": "Ba2Y(CO3)2F3", "space_group": "Pbcn", "property": "lattice thermal conductivity", "of": {"temperature_K": 600}, "method": {"name": "the phonons' Boltzmann equation with three-phonon, four-phonon and isotope scattering, and wave-like tunnelling between branches, on forces from r²SCAN", "program": "The DFT code, phono3py 4.13 and FourPhonon 1.3, with our own scripts for the force constants", "known_error": "In our test of r²SCAN near 300 K on 7 crystals with such strongly damped phonons, it was typically a factor of 1.4 from the measured value, and mostly too low."}, "notes": ["The conductivity is a mean over directions, for the perfect lattice as it is at 0 K, whether or not that survives to this temperature.", "The force constants were fitted to the forces in 36 randomly displaced supercells, with Born charges found by perturbation theory with r²SCAN.", "The strongest bonds set the cubic forces' share, which says little of a loosely held atom.", "The carriers' medians are weighted by the heat that each mode carries, and that of the free path needn't be the product of the other two. These medians follow whichever modes still carry the heat, so more scattering can raise them.", "Branches are counted from the lowest at each wavevector.", "The phonons' mesh has 75 wavevectors, and a listed mode's share of the heat is that of all its equivalent wavevectors together. The modes nearest Γ also stand for the longer waves that the mesh misses, so their shares, and those of the lowest frequencies, depend on the mesh. The four-phonon rates are sampled at random, so the lifetime and share of a mode that is scattered mostly that way can be far off.", "Tunnelling between branches is in the conductivity, and is left out of the shares of the heat and of the medians.", "Wavevectors q are in the reciprocal axes of the conventional cell.", "The remaining notes are on the crystal's structure and ground state.", "The gap in r²SCAN is typically 20 to 30% too narrow, by our tests."], "caution": "Some of these results are doubtful; see the notes after them.", "values": {"conductivity_W_per_m_K": 1.0, "conductivity_by_axis_W_per_m_K": {"a": 1.0, "b": 1.0, "c": 1.0}, "isotopically_pure_conductivity_W_per_m_K": 1.0, "conductivity_in_100_nm_grains_W_per_m_K": 0.96, "conductivity_by_axis_within_one_100_nm_grain_W_per_m_K": {"a": 0.97, "b": 0.95, "c": 0.98}, "frequency_below_which_heat_is_carried_in_100_nm_grains_cm-1": {"50%": 45, "90%": 121}, "percent_of_heat_by_the_lowest_three_branches_in_100_nm_grains": 63, "lattice_thermal_diffusivity_mm2_per_s": 0.4, "isochoric_heat_capacity_MJ_per_m3_K": 2.6, "heat_carriers": {"median_free_path_nm": 8.8, "median_speed_km_per_s": 2.4, "median_lifetime_ps": 3.4, "percent_of_heat_capacity_that_carries_half_the_heat": 0.49}, "frequency_below_which_heat_is_carried_cm-1": {"50%": 41, "90%": 112}, "percent_of_heat_by_frequency_cm-1": {"0 to 50": 61, "50 to 75": 21, "75 to 100": 7, "100 to 125": 3, "125 to 150": 1, "150 to 175": 1, "175 to 200": 1, "200 to 225": 1, "225 to 250": 1, "over 250": 5}, "percent_of_heat_by_branch": {"1": 24, "2": 27, "3": 16, "4": 5, "5": 8, "6": 1, "7 to 168": 20}, "modes_that_carry_the_most_heat": [{"branch": 3, "at": "q = (0, 1/5, 0)", "equivalent_wavevectors": 2, "frequency_cm-1": 41, "speed_km_per_s": 4.1, "lifetime_ps": 5.7, "percent_of_heat": 5.2}, {"branch": 3, "at": "q = (1/5, 0, 0)", "equivalent_wavevectors": 2, "frequency_cm-1": 35, "speed_km_per_s": 4.8, "lifetime_ps": 5.7, "percent_of_heat": 4.4}, {"branch": 2, "at": "q = (0, 0, 1/3)", "equivalent_wavevectors": 2, "frequency_cm-1": 26, "speed_km_per_s": 2.7, "lifetime_ps": 9.0, "percent_of_heat": 3.8}, {"branch": 5, "at": "q = (0, 1/5, 1/3)", "equivalent_wavevectors": 4, "frequency_cm-1": 66, "speed_km_per_s": 4.1, "lifetime_ps": 2.5, "percent_of_heat": 3.7}, {"branch": 2, "at": "q = (0, 1/5, 0)", "equivalent_wavevectors": 2, "frequency_cm-1": 26, "speed_km_per_s": 2.7, "lifetime_ps": 8.9, "percent_of_heat": 3.5}, {"branch": 2, "at": "q = (1/5, 0, 1/3)", "equivalent_wavevectors": 4, "frequency_cm-1": 32, "speed_km_per_s": 2.6, "lifetime_ps": 5.5, "percent_of_heat": 3.3}, {"branch": 2, "at": "q = (1/5, 1/5, 0)", "equivalent_wavevectors": 4, "frequency_cm-1": 32, "speed_km_per_s": 2.6, "lifetime_ps": 5.9, "percent_of_heat": 3.3}, {"branch": 1, "at": "q = (1/5, 1/5, 1/3)", "equivalent_wavevectors": 8, "frequency_cm-1": 33, "speed_km_per_s": 2.2, "lifetime_ps": 4.2, "percent_of_heat": 3.1}], "heat_capacity_weighted_anharmonic_linewidth_percent_of_frequency": 7.0, "that_linewidth_without_four_phonon_scattering_percent": 4.2, "cubic_forces_at_classical_thermal_displacements_percent_of_harmonic": 20, "four_phonon_percent_of_heat_carrying_phonons_scattering": 25, "tunnelling_percent_of_conductivity": 46}, "structure": {"cell": {"a": 9.467, "b": 6.96, "c": 11.805}, "sites": [["Ba", "8d", 0.1203, 0.2382, 0.0711], ["Y", "4c", 0, 0.7726, 0.25], ["C", "8d", 0.1943, 0.4795, 0.3204], ["O", "8d", 0.0894, 0.4797, 0.8862], ["O", "8d", 0.1876, 0.4562, 0.7176], ["O", "8d", 0.202, 0.1197, 0.8552], ["F", "4c", 0, 0.1003, 0.25], ["F", "8d", 0.0941, 0.1504, 0.578]], "relaxed_in": "r²SCAN", "starting_structure": "a measured one from the Crystallography Open Database"}, "ground_state": {"method": "r²SCAN", "program": "dft", "energy_above_hull_meV_per_atom": 0, "magnetic_order": "none"}, "notes_on_the_results": {"notes": ["The conductivity would be 21% higher without four-phonon scattering, and unchanged in the relaxation-time approximation.", "Our own correction for the longest sound waves, which phono3py's mesh samples poorly, gives 12% of the conductivity.", "The grains' walls are taken to scatter every phonon. The conductivity in grains includes 0.48 W/(m K) of tunnelling, which was calculated again with the walls' scattering added to the modes' widths. The values by axis within one grain include tunnelling.", "Tunnelling isn't calculated again for the mean values without four-phonon scattering and with one isotope of each element, but is held at 0.48 W/(m K).", "By the fitted force constants, the lowest optical mode at Γ is 58 cm⁻¹, moving the atoms mostly along a, with 44% of its kinetic energy on Ba, 23% on Y and 20% on O; and the lowest mode of the waves that double the cell, at q = (0, 0, 1/2), is 31 cm⁻¹, moving the atoms mostly along a, with 53% of its kinetic energy on Ba, 17% on O and 17% on Y. Under 40 cm⁻¹ the fit can be off by tens of cm⁻¹, and can hide a weak instability. A mode can be low because its atoms are heavy, so these shares needn't show which atom is held most loosely.", "At 600 K its phonons are strongly damped. Heat then also shifts their frequencies, which is left out, and can change the value by a third or more.", "A separate calculation of its harmonic spectrum, by frozen waves, found no imaginary mode at its own wavevectors."]}, "run_times": {"this_property": ["Drawing of randomly displaced supercells: 7 s on 4 vCPUs (AMD EPYC).", "r²SCAN single point, 40 runs: from 11 s (168 atoms, 1 k-point) to 56 s (280 atoms, 2 k-points) on 16 vCPUs (AMD EPYC), summing to 18 min.", "r²SCAN DFPT permittivity and Born charges with their ground state (56 atoms, 12 k-points, further k-points of its own for the field's response): 35 s on 16 vCPUs (AMD EPYC).", "phono3py and FourPhonon, phonon Boltzmann transport with three-phonon scattering and randomly sampled four-phonon processes, after a fit of force constants to given forces (56 atoms, 75 three-phonon q-points): 12 min on 16 vCPUs (AMD EPYC).", "Together these used 8.1 vCPU-hours."]}}